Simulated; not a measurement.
{"formula": "Au12Zn3In", "space_group": "P4/mmm", "property": "Bader charges", "method": {"name": "r²SCAN, with Bader's analysis of the density", "program": "our DFT code", "known_error": "In our tests on over 100 crystals, our DFT code's and VASP's mean charges of an element differed by 0.01 e in the median, and by about 0.3 e at most, in perchlorates, where our DFT code's match a calculation with all the electrons."}, "notes": ["Sites are numbered by element in the order of the structure's list, and are given only where an element's atoms differ by 0.05 e or more.", "A Bader charge is not an oxidation state: in a salt it's usually smaller, and in an alloy it also counts how the atoms share the space.", "Our own script averages the atoms' charges, and gives any maximum of the density on a bond between two like atoms of a non-metal or metalloid to those atoms.", "Electrons between the atoms, as in an electride, count as an atom's unless the density has a maximum there.", "The values leave out spin–orbit coupling."], "structure": {"cell": {"a": 4.111, "c": 16.195}, "sites": [["Au", "1a", 0, 0, 0], ["Au", "1b", 0, 0, 0.5], ["Au", "2g", 0, 0, 0.2436], ["Au", "4i", 0, 0.5, 0.1219], ["Au", "4i", 0, 0.5, 0.3665], ["Zn", "1c", 0.5, 0.5, 0], ["Zn", "2h", 0.5, 0.5, 0.2453], ["In", "1d", 0.5, 0.5, 0.5]], "relaxed_in": "r²SCAN", "starting_structure": "a calculated one from the Alexandria database"}, "values": {"mean_charges_e": {"Au": -0.25, "Zn": 0.7, "In": 0.91}, "charges_of_unlike_sites_e": {"Au1": -0.21, "Au2": -0.35, "Au3": -0.21, "Au4": -0.24, "Au5": -0.27}, "mean_basin_volumes_Å3": {"Au": 18.6, "Zn": 11.6, "In": 15.4}}, "ground_state": {"method": "r²SCAN", "program": "our DFT code", "energy_above_hull_meV_per_atom": 29, "magnetic_order": "none"}, "run_times": {"this_property": ["Our DFT code, r²SCAN single point with Bader charges (16 atoms, 768 k-points): 40 s on 16 vCPUs (Intel Xeon)."]}}